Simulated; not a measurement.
{"formula": "Ca6GaGe2", "space_group": "Immm", "property": "electric field gradients and quadrupole couplings", "method": {"name": "r²SCAN", "program": "dft", "known_error": "In our tests on 74 crystals, none a known magnet or with a U, 83 quadrupole couplings lay typically 10% from the measured ones, but small ones can be far off, and in four salts with nearly degenerate d orbitals Fe's Mössbauer splittings were mostly 1.6 to 3 times too large."}, "notes": ["The gradients are for atoms at rest. Vzz is the tensor's principal value of largest size. A coupling is the size of eQVzz/h, for the isotope's tabulated quadrupole moment Q (Stone, IAEA, INDC(NDS)-0833, 2021). A site's number counts its element's sites in the structure's order.", "The gradients are those of the magnetic state, whose order, uneven filling of the orbitals or slight distortion can give a site a gradient or an asymmetry that the structure's symmetry forbids. Where it makes a site's atoms differ, the largest is given. An NQR line leaves out the hyperfine field of that order, which would split it."], "caution": "Some of these results are doubtful; see the notes after them.", "values": {"sites": {"Ca1": {"Vzz_1e21_V_per_m2": 3.22, "asymmetry": 0.84, "isotope": "43Ca", "quadrupole_coupling_size_MHz": 3.18, "highest_NQR_line_MHz": 0.63}, "Ca2": {"Vzz_1e21_V_per_m2": 0.74, "asymmetry": 0.47, "isotope": "43Ca", "quadrupole_coupling_size_MHz": 0.728, "highest_NQR_line_MHz": 0.152}, "Ca3": {"Vzz_1e21_V_per_m2": -3.06, "asymmetry": 0.02, "isotope": "43Ca", "quadrupole_coupling_size_MHz": 3.02, "highest_NQR_line_MHz": 0.646}, "Ga1": {"Vzz_1e21_V_per_m2": 8.18, "asymmetry": 0.43, "Vzz_axis": "along b (towards a neighbouring Ge)", "isotope": "69Ga", "quadrupole_coupling_size_MHz": 33.8, "highest_NQR_line_MHz": 17.4}, "Ga2": {"Vzz_1e21_V_per_m2": -1.12, "asymmetry": 0.92, "Vzz_axis": "along c", "isotope": "69Ga", "quadrupole_coupling_size_MHz": 4.63, "highest_NQR_line_MHz": 2.62}, "Ge1": {"Vzz_1e21_V_per_m2": 17.1, "asymmetry": 0.18, "isotope": "73Ge", "quadrupole_coupling_size_MHz": 81.2, "highest_NQR_line_MHz": 13.5}, "Ge2": {"Vzz_1e21_V_per_m2": 7.53, "asymmetry": 0.22, "isotope": "73Ge", "quadrupole_coupling_size_MHz": 35.7, "highest_NQR_line_MHz": 5.92}}}, "structure": {"cell": {"a": 9.824, "b": 9.945, "c": 10.785}, "sites": [["Ca", "8l", 0, 0.1917, 0.2485], ["Ca", "8m", 0.3114, 0, 0.3354], ["Ca", "8n", 0.2758, 0.1774, 0], ["Ga", "2a", 0, 0, 0], ["Ga", "2c", 0.5, 0.5, 0], ["Ge", "4g", 0, 0.3299, 0], ["Ge", "4j", 0.5, 0, 0.1184]], "relaxed_in": "r²SCAN", "starting_structure": "a calculated one from the Alexandria database"}, "ground_state": {"method": "r²SCAN", "program": "dft", "energy_above_hull_meV_per_atom": 96, "magnetic_order": "ferromagnetic", "kind_of_order_is_decided_in_this_method": false}, "notes_on_the_results": {"notes": ["By Löwdin's projections, Ga1's p orbital along the axis of Vzz holds 0.64 electrons, and the two across it 1.03 each on average; Ga2's p orbital along the axis of Vzz holds 1.02 electrons, and the two across it 1.01 each on average. These counts move charge from anions to cations, so they compare only between sites with like neighbours, and to about 0.03 electron. In our tests such counts followed large changes of a gradient, but not always those of about 10%.", "At Ca1, Ca2, Ca3, Ge1 and Ge2, a coarser mesh of k-points may change the gradient by up to a quarter, or by 0.04 × 10²¹ V/m² where it is small.", "Where the asymmetry is near 1, Vzz's sign and axis say little.", "The remaining notes are on the crystal's structure and ground state.", "The magnetic order is undecided, since a rougher run with opposed spins, which are slight within the atomic spheres, ended near or below parallel spins and wasn't followed up. DFT often gives a metal weak moments that the real one lacks, so this one's may not be real."]}, "run_times": {"this_property": ["r²SCAN single point with electric field gradients, 2 runs (18 atoms, spin-polarised): 92 s (192 k-points) and 2.6 min (384 k-points) on 16 vCPUs (Intel Xeon).", "r²SCAN single point (18 atoms, 192 k-points, spin-polarised): 1.8 min on 16 vCPUs (Intel Xeon).", "Together these used 94 vCPU-minutes."]}}